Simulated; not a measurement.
{"formula": "Li2Cr3(P2O7)2", "space_group": "P-1", "property": "effective masses", "method": {"name": "r²SCAN+U without spin–orbit coupling or phonons, as the bare bands' conductivity masses, averaged over each edge's carriers at 300 K", "program": "The DFT code and BoltzTraP2 26.3.1"}, "notes": ["A carrier's mass is the harmonic mean over directions.", "The distance to the next band is the least at one k-point, among the states within 0.1 eV of the edge.", "The moments are held in their order, which a real crystal may have lost at 300 K. Another order, even of nearly the same energy, can halve or double a heavy mass.", "Values are capped at 50 mₑ. A heavier mass is only rough, and the interpolation's noise can make it far too light.", "These masses can depend strongly on the U, and with the same U two codes differed by a quarter in one of our tests. Real carriers in such a crystal may hop as small polarons, which are left out.", "The remaining notes are on the crystal's structure and ground state.", "In our tests on oxides, the gap in r²SCAN with a U missed measured ones by 0.5 eV on average, and was about as often too wide as too narrow.", "r²SCAN+U can choose the wrong magnetic order, or give one to a crystal that really has none."], "caution": "Some of these results are doubtful; see the notes after them.", "values": {"electron_mass_mₑ": 12, "electron_masses_by_direction_mₑ": {"along [10−1]": 5.3, "at 6° from b": 16, "at 15° from [1−11]": "over 50"}, "electron_density_of_states_mass_mₑ": 9.1, "effective_density_of_conduction_states_at_300_K_per_cm3": 6.9e+20, "distance_to_the_next_conduction_band_of_its_spin_eV": 0.0, "hole_mass_mₑ": "over 50", "hole_masses_by_direction_mₑ": {"along [101]": 23, "at 22° from [1−1−1]": "over 50", "at 20° from [11−1]": "over 50"}, "hole_density_of_states_mass_mₑ": 21, "effective_density_of_valence_states_at_300_K_per_cm3": 2.4e+21, "distance_to_the_next_valence_band_of_its_spin_eV": 0.0}, "structure": {"cell": {"a": 6.002, "b": 6.573, "c": 7.33, "alpha": 74.8, "beta": 77.31, "gamma": 71.27}, "sites": [["Li", "2i", 0.3804, 0.9687, 0.2993], ["Cr", "1a", 0, 0, 0], ["Cr", "2i", 0.2185, 0.4876, 0.3319], ["P", "2i", 0.1743, 0.7458, 0.6662], ["P", "2i", 0.3556, 0.3181, 0.9293], ["O", "2i", 0.0002, 0.0564, 0.2639], ["O", "2i", 0.0581, 0.6469, 0.5541], ["O", "2i", 0.2097, 0.5688, 0.8654], ["O", "2i", 0.2475, 0.1668, 0.8749], ["O", "2i", 0.344, 0.2868, 0.1432], ["O", "2i", 0.3927, 0.7099, 0.1799], ["O", "2i", 0.4087, 0.7744, 0.5567]], "relaxed_in": "r²SCAN+U (U = 1 eV on Cr)", "starting_structure": "a calculated one from the Materials Project"}, "ground_state": {"method": "r²SCAN+U", "program": "dft", "energy_above_hull_meV_per_atom": 58, "magnetic_order": "antiferromagnetic"}, "notes_on_the_results": {"notes": ["Electrons: 5.27 mₑ along [10−1], 16.1 at 6° from b and 230 at 15° from [1−11], with a harmonic mean of 11.7. Their density-of-states mass, with all bands and valleys, is 9.12 mₑ. At the edge's own wavevector, the next band of its spin lies 0.09 eV higher. Among the states within 0.1 eV of the edge, that vertical distance falls to zero.", "Holes: 23.3 mₑ along [101], 160 at 22° from [1−1−1] and 600 at 20° from [11−1], with a harmonic mean of 59. Their density-of-states mass, with all bands and valleys, is 20.7 mₑ. At the edge's own wavevector, the next band of its spin lies 0.09 eV lower. Among the states within 0.1 eV of the edge, that vertical distance falls to zero.", "The magnetic cell is twice as large as the crystal's primitive cell. That folds the bands, so the next band can be the same one, brought from another wavevector."], "on_the_method": {"known_error": "We have no test on magnets or on bands as narrow as its electrons' and holes', whose masses depend strongly on the functional and the U, and whose real carriers often hop as small polarons."}}, "run_times": {"this_property": ["r²SCAN+U single point with band energies, 4 runs (46 atoms, 90 k-points, spin-polarised): from 2.3 min (bands at 58 k-points) to 16 min (bands at 320 k-points) on 16 vCPUs (Intel Xeon), summing to 36 min.", "BoltzTraP2, band interpolation and Boltzmann transport (46 atoms, 16 bands, 327 irreducible k-points): 5 s on 4 vCPUs (Intel Xeon).", "Together these used 9.5 vCPU-hours."]}}